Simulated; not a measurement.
{"formula": "CdMnIn2Cl6", "space_group": "R-3", "property": "band gap", "method": {"name": "HSE06, without phonons or spin–orbit coupling", "program": "dft", "known_error": "We have no test on such magnets, and in our tests on 44 magnetic insulators of 3d metals HSE06 missed the measured gap by 0.7 eV on average."}, "notes": ["Whether the gap is direct is judged in the zone of the magnetic cell, which is twice as large as the crystal's primitive cell and folds its bands.", "Excitations within a partly filled d shell can absorb light far below this gap.", "HSE06 with spin–orbit coupling isn't set up here for magnets.", "Spin–orbit coupling, which is left out, may change this gap.", "The remaining notes are on the crystal's structure and ground state.", "r²SCAN+U+rVV10 can choose the wrong magnetic order, or give one to a crystal that really has none."], "values": {"band_gap_eV": 3.58, "gap_type": "indirect", "least_direct_gap_eV": 3.62, "band_gap_with_spin_orbit_eV": null, "sizes_of_the_largest_moments_within_atomic_spheres_μB": {"Mn": 4.47}}, "structure": {"cell": {"a": 7.2, "c": 17.179}, "sites": [["Cd", "3a", 0, 0, 0], ["Mn", "3b", 0, 0, 0.5], ["In", "6c", 0, 0, 0.2538], ["Cl", "18f", 0.0083, 0.4437, 0.2496]], "relaxed_in": "r²SCAN+U+rVV10 (U = 1.7 eV on Mn)", "starting_structure": "a calculated one from the Alexandria database"}, "ground_state": {"method": "r²SCAN+U+rVV10", "program": "dft", "energy_above_hull_meV_per_atom": 31, "band_gap_eV": 2.99, "magnetic_order": "antiferromagnetic"}, "run_times": {"this_property": ["HSE06 single point with band energies (20 atoms, 18 k-points, bands at 7 k-points, spin-polarised): 88 s on 32 vCPUs (Intel Xeon)."]}}